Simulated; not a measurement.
{"material": "Cu₃Au(111) on Hf-ended HfB₂(0001) (aluminium diboride structure)", "family": "metal films on borides", "design": {"metal": "Cu3Au(111)", "substrate": "HfB2(0001):Hf"}, "interface": "Cu₃Au(111) on Hf-ended HfB₂(0001) (aluminium diboride structure)", "metal_structure": "L1₂", "model": "A clean film on a clean face, at 0 K. It is strained to a common cell with at least six of its atoms to a layer, and never to a smaller one or a multiple of that, even where the two lattices match, so it usually meets the face at many different sites. The work of adhesion is the work to part them, or twice the metal's surface energy if that is less. The contact angle follows from it by the Young–Dupré equation.", "method": "r²SCAN+rVV10 with PAW at 450 eV, in the DFT code. The learned potential PET-MAD searched for the face's reconstruction and the film's placing, and DFT relaxed the lowest that it found, with the ceramic's lower half held and the film's outer layers rigid. There is no dipole correction. Each material's crystal and surface energy, and an insulator's band edges, were calculated once beforehand, and aren't among this design's timed runs.", "check_against_measurements": {"summary": "The work of adhesion was compared with published wetting, mostly read at second hand (Samsonov 1973, Passerone 2006 and 2007, and others). Nearly all is of liquid drops, whose works were divided by 0.78, the median ratio of the liquids' measured tensions to the calculated surface energies. On 18 pairs, changes were 1.21 J/m² off, against 1.36 for predicting none. All 18 were calculated to wet fully, though 13 were measured at over 90°, perhaps on oxidised faces. Each value is then twice the metal's surface energy, whatever the substrate. With one disputed pair, Cu on TiB₂, the method is no better than predicting no change. The height is unchecked. Those pairs are all on TiB₂, ZrB₂ and HfB₂, so the other borides are unchecked, as are films of Sb, Bi and compounds.", "properties": {"work of adhesion": {"bar": "missed, with an error in a change of 1.21 J/m² where at most 0.45 was allowed, and 55% of signs right where 80% were needed", "least_change_taken_as_resolved": "1.3 J/m²"}}}, "warnings": ["The film is perfectly ordered, and none of its elements is let gather at a face. Its contact angle is only formal."], "caution": "Some of these results are doubtful; see the notes after them.", "work_of_adhesion_J_per_m2": 3.26, "work_to_part_J_per_m2": 4.26, "work_to_part_before_sides_relax_J_per_m2": 4.45, "work_to_part_by_PET_MAD_J_per_m2": 4.0, "given_back_as_sides_relax_J_per_m2": {"film": 0.18, "ceramic": 0.02}, "contact_angle_degrees": 0, "metal_surface_energy_J_per_m2": 1.63, "ceramic_surface_energy_mean_of_both_faces_J_per_m2": 4.41, "first_layer_above_highest_ceramic_atom_angstrom": 2.31, "first_layer_to_nearest_ceramic_atom": {"Au–Hf": {"least_angstrom": 2.71, "mean_angstrom": 2.75, "film_atoms": 5, "film_atoms_near_the_least": 5, "near_means_within_angstrom": 0.35}, "Au–B": {"least_angstrom": 4.0, "mean_angstrom": 4.05, "film_atoms": 5, "film_atoms_near_the_least": 5, "near_means_within_angstrom": 0.35}, "Cu–Hf": {"least_angstrom": 2.61, "mean_angstrom": 2.7, "film_atoms": 15, "film_atoms_near_the_least": 15, "near_means_within_angstrom": 0.35}, "Cu–B": {"least_angstrom": 3.85, "mean_angstrom": 4.18, "film_atoms": 15, "film_atoms_near_the_least": 10, "near_means_within_angstrom": 0.35}}, "in_the_top_angstrom_of_a_cell_of_the_bare_face": "1 Hf", "area_angstrom2": 119.0, "film_principal_strains": [0.0686, -0.069], "angle_as_laid_between_film_shortest_in_plane_bond_and_face_shortest_repeat_degrees": 23.4, "k_mesh": [5, 1, 1], "crystals": ["Cu₃Au is indexed in Pm-3m, with a = 3.716 Å, as DFT relaxed it. It started from the Crystallography Open Database's entry 9013496, which PET-MAD relaxed first."], "structure_relaxed_by_PET_MAD": {"cell_angstrom": [[4.699, 2.713, 0.0], [-10.963, 18.989, 0.0], [0.0, 0.0, 28.492]], "elements": ["Hf", "Hf", "Hf", "Hf", "Hf", "Hf", "Hf", "Hf", "Hf", "Hf", "Hf", "Hf", "Hf", "Hf", "B", "B", "B", "B", "B", "B", "B", "B", "B", "B", "B", "B", "B", "B", "B", "B", "B", "B", "B", "B", "B", "B", "B", "B", "B", "B", "B", "B", "Hf", "Hf", "Hf", "Hf", "Hf", "Hf", "Hf", "Hf", "Hf", "Hf", "Hf", "Hf", "Hf", "Hf", "B", "B", "B", "B", "B", "B", "B", "B", "B", "B", "B", "B", "B", "B", "B", "B", "B", "B", "B", "B", "B", "B", "B", "B", "B", "B", "B", "B", "Hf", "Hf", "Hf", "Hf", "Hf", "Hf", "Hf", "Hf", "Hf", "Hf", "Hf", "Hf", "Hf", "Hf", "B", "B", "B", "B", "B", "B", "B", "B", "B", "B", "B", "B", "B", "B", "B", "B", "B", "B", "B", "B", "B", "B", "B", "B", "B", "B", "B", "B", "Cu", "Cu", "Cu", "Cu", "Cu", "Cu", "Cu", "Cu", "Cu", "Cu", "Cu", "Cu", "Cu", "Cu", "Cu", "Au", "Au", "Au", "Au", "Au", "Cu", "Cu", "Cu", "Cu", "Cu", "Cu", "Cu", "Cu", "Cu", "Cu", "Cu", "Cu", "Cu", "Cu", "Cu", "Au", "Au", "Au", "Au", "Au", "Cu", "Cu", "Cu", "Cu", "Cu", "Cu", "Cu", "Cu", "Cu", "Cu", "Cu", "Cu", "Cu", "Cu", "Cu", "Au", "Au", "Au", "Au", "Au", "Cu", "Cu", "Cu", "Cu", "Cu", "Cu", "Cu", "Cu", "Cu", "Cu", "Cu", "Cu", "Cu", "Cu", "Cu", "Au", "Au", "Au", "Au", "Au"], "positions_angstrom": [[-9.424, 16.29, 14.069], [-7.819, 19.022, 14.036], [-7.799, 13.58, 14.038], [-6.275, 16.258, 14.111], [-6.26, 10.826, 14.018], [-4.696, 13.572, 14.074], [-4.694, 8.139, 14.103], [-3.111, 10.845, 14.014], [-3.148, 5.413, 14.015], [-1.553, 8.14, 14.018], [-1.566, 2.736, 14.027], [0.002, 5.427, 14.103], [-0.004, 0.007, 14.106], [1.544, 2.723, 14.032], [-4.704, 17.183, 12.379], [-7.832, 17.183, 12.377], [-3.13, 14.469, 12.361], [-6.258, 14.476, 12.365], [-1.555, 11.749, 12.345], [-4.694, 11.758, 12.355], [0.002, 9.048, 12.347], [-3.133, 9.035, 12.349], [1.558, 6.326, 12.346], [-1.564, 6.326, 12.352], [3.132, 3.621, 12.36], [-0.004, 3.627, 12.348], [-6.265, 19.905, 12.362], [1.558, 0.909, 12.359], [-7.835, 15.382, 12.369], [-6.268, 18.081, 12.373], [-6.257, 12.66, 12.357], [-4.698, 15.376, 12.372], [-4.693, 9.938, 12.349], [-3.134, 12.66, 12.348], [-3.136, 7.234, 12.351], [-1.556, 9.946, 12.344], [-1.564, 4.526, 12.346], [-0.004, 7.225, 12.344], [-0.006, 1.807, 12.355], [1.559, 4.527, 12.354], [-9.403, 18.093, 12.371], [3.132, 1.82, 12.358], [-9.398, 16.28, 10.635], [-7.832, 18.991, 10.632], [-7.832, 13.569, 10.632], [-6.265, 16.281, 10.638], [-6.264, 10.854, 10.624], [-4.699, 13.57, 10.631], [-4.698, 8.139, 10.623], [-3.131, 10.852, 10.621], [-3.133, 5.426, 10.62], [-1.567, 8.138, 10.62], [-1.568, 2.714, 10.622], [-0.002, 5.426, 10.623], [-0.001, 0.003, 10.631], [1.565, 2.715, 10.625], [-4.698, 17.18, 8.891], [-7.831, 17.18, 8.891], [-3.132, 14.468, 8.891], [-6.265, 14.468, 8.891], [-1.566, 11.755, 8.891], [-4.698, 11.755, 8.891], [0.0, 9.042, 8.891], [-3.132, 9.042, 8.891], [1.566, 6.33, 8.891], [-1.566, 6.33, 8.891], [3.132, 3.617, 8.891], [0.0, 3.617, 8.891], [-6.265, 19.893, 8.891], [1.566, 0.904, 8.891], [-7.831, 15.372, 8.891], [-6.265, 18.085, 8.891], [-6.265, 12.659, 8.891], [-4.698, 15.372, 8.891], [-4.698, 9.947, 8.891], [-3.132, 12.659, 8.891], [-3.132, 7.234, 8.891], [-1.566, 9.947, 8.891], [-1.566, 4.521, 8.891], [0.0, 7.234, 8.891], [0.0, 1.808, 8.891], [1.566, 4.521, 8.891], [-9.397, 18.085, 8.891], [3.132, 1.808, 8.891], [-9.397, 16.276, 7.114], [-7.831, 18.989, 7.114], [-7.831, 13.563, 7.114], [-6.265, 16.276, 7.114], [-6.265, 10.851, 7.114], [-4.698, 13.563, 7.114], [-4.698, 8.138, 7.114], [-3.132, 10.851, 7.114], [-3.132, 5.425, 7.114], [-1.566, 8.138, 7.114], [-1.566, 2.713, 7.114], [0.0, 5.425, 7.114], [0.0, 0.0, 7.114], [1.566, 2.713, 7.114], [-4.698, 17.181, 5.5], [-7.83, 17.181, 5.5], [-3.132, 14.468, 5.5], [-6.264, 14.468, 5.5], [-1.566, 11.755, 5.5], [-4.698, 11.755, 5.5], [0.001, 9.043, 5.5], [-3.132, 9.043, 5.5], [1.567, 6.33, 5.5], [-1.566, 6.33, 5.5], [3.133, 3.617, 5.5], [0.001, 3.617, 5.5], [-6.264, 19.893, 5.5], [1.567, 0.905, 5.5], [-7.832, 15.371, 5.5], [-6.265, 18.084, 5.5], [-6.265, 12.659, 5.5], [-4.699, 15.371, 5.5], [-4.699, 9.946, 5.5], [-3.133, 12.659, 5.5], [-3.133, 7.233, 5.5], [-1.567, 9.946, 5.5], [-1.567, 4.521, 5.5], [-0.001, 7.233, 5.5], [-0.001, 1.808, 5.5], [1.566, 4.521, 5.5], [-9.398, 18.084, 5.5], [3.132, 1.808, 5.5], [-4.217, 13.002, 16.649], [-0.146, 10.528, 16.838], [-8.737, 25.82, 16.34], [-4.012, 23.3, 16.373], [-3.808, 18.139, 16.45], [-1.727, 16.909, 16.355], [-2.137, 11.885, 16.302], [-10.998, 27.008, 16.358], [-6.349, 24.675, 16.309], [-6.387, 19.714, 16.27], [-2.059, 14.544, 16.39], [-2.258, 9.389, 16.324], [-6.409, 27.212, 16.848], [-6.281, 22.247, 16.802], [-6.212, 17.347, 16.648], [-4.348, 15.61, 16.378], [0.12, 13.158, 16.355], [-8.73, 28.466, 16.343], [-8.736, 23.204, 16.382], [-4.031, 20.7, 16.416], [-2.251, 15.707, 18.657], [-1.956, 10.788, 18.644], [-7.871, 27.62, 18.776], [-7.586, 22.765, 18.803], [-7.308, 17.894, 18.776], [-4.619, 16.779, 18.71], [0.362, 14.493, 18.76], [0.832, 9.595, 18.803], [-9.869, 23.751, 18.794], [-4.907, 21.631, 18.761], [-4.524, 14.32, 18.72], [0.601, 12.066, 18.703], [-10.069, 26.176, 18.578], [-5.125, 24.058, 18.545], [-4.872, 19.192, 18.565], [-2.283, 18.176, 18.618], [-2.026, 13.24, 18.647], [-1.538, 8.373, 18.637], [-7.549, 25.206, 18.601], [-7.294, 20.347, 18.617], [-5.485, 15.502, 20.846], [-0.473, 13.332, 20.846], [-11.123, 27.438, 20.846], [-6.111, 25.268, 20.846], [-5.798, 20.385, 20.846], [-2.979, 14.417, 20.846], [2.033, 12.247, 20.846], [-8.617, 26.353, 20.846], [-8.304, 21.47, 20.846], [-3.292, 19.3, 20.846], [-3.136, 16.858, 20.846], [-2.822, 11.975, 20.846], [-8.774, 28.794, 20.846], [-8.46, 23.911, 20.846], [-3.449, 21.741, 20.846], [-0.63, 15.773, 20.846], [-0.316, 10.89, 20.846], [-10.966, 24.996, 20.846], [-5.955, 22.826, 20.846], [-5.641, 17.943, 20.846], [-3.71, 13.151, 22.992], [1.302, 10.981, 22.992], [-9.348, 25.087, 22.992], [-4.336, 22.916, 22.992], [-4.023, 18.034, 22.992], [-1.517, 16.949, 22.992], [-1.204, 12.066, 22.992], [-11.854, 26.172, 22.992], [-6.842, 24.002, 22.992], [-6.529, 19.119, 22.992], [-1.361, 14.507, 22.992], [-1.047, 9.624, 22.992], [-6.999, 26.443, 22.992], [-6.686, 21.56, 22.992], [-6.372, 16.677, 22.992], [-3.866, 15.592, 22.992], [1.145, 13.422, 22.992], [-9.505, 27.528, 22.992], [-9.191, 22.645, 22.992], [-4.18, 20.475, 22.992]]}, "structure_relaxed_by_DFT": {"cell_angstrom": [[4.699, 2.713, 0.0], [-10.963, 18.989, 0.0], [0.0, 0.0, 28.492]], "elements": ["Hf", "Hf", "Hf", "Hf", "Hf", "Hf", "Hf", "Hf", "Hf", "Hf", "Hf", "Hf", "Hf", "Hf", "B", "B", "B", "B", "B", "B", "B", "B", "B", "B", "B", "B", "B", "B", "B", "B", "B", "B", "B", "B", "B", "B", "B", "B", "B", "B", "B", "B", "Hf", "Hf", "Hf", "Hf", "Hf", "Hf", "Hf", "Hf", "Hf", "Hf", "Hf", "Hf", "Hf", "Hf", "B", "B", "B", "B", "B", "B", "B", "B", "B", "B", "B", "B", "B", "B", "B", "B", "B", "B", "B", "B", "B", "B", "B", "B", "B", "B", "B", "B", "Hf", "Hf", "Hf", "Hf", "Hf", "Hf", "Hf", "Hf", "Hf", "Hf", "Hf", "Hf", "Hf", "Hf", "B", "B", "B", "B", "B", "B", "B", "B", "B", "B", "B", "B", "B", "B", "B", "B", "B", "B", "B", "B", "B", "B", "B", "B", "B", "B", "B", "B", "Cu", "Cu", "Cu", "Cu", "Cu", "Cu", "Cu", "Cu", "Cu", "Cu", "Cu", "Cu", "Cu", "Cu", "Cu", "Au", "Au", "Au", "Au", "Au", "Cu", "Cu", "Cu", "Cu", "Cu", "Cu", "Cu", "Cu", "Cu", "Cu", "Cu", "Cu", "Cu", "Cu", "Cu", "Au", "Au", "Au", "Au", "Au", "Cu", "Cu", "Cu", "Cu", "Cu", "Cu", "Cu", "Cu", "Cu", "Cu", "Cu", "Cu", "Cu", "Cu", "Cu", "Au", "Au", "Au", "Au", "Au", "Cu", "Cu", "Cu", "Cu", "Cu", "Cu", "Cu", "Cu", "Cu", "Cu", "Cu", "Cu", "Cu", "Cu", "Cu", "Au", "Au", "Au", "Au", "Au"], "positions_angstrom": [[-9.427, 16.28, 14.08], [-7.824, 19.008, 14.04], [-7.812, 13.566, 14.037], [-6.287, 16.244, 14.116], [-6.263, 10.825, 14.016], [-4.707, 13.562, 14.07], [-4.703, 8.139, 14.106], [-3.122, 10.847, 14.012], [-3.144, 5.421, 14.023], [-1.562, 8.135, 14.023], [-1.571, 2.722, 14.031], [-0.0, 5.42, 14.117], [-0.007, -0.002, 14.105], [1.55, 2.722, 14.042], [-4.71, 17.176, 12.395], [-7.839, 17.176, 12.394], [-3.138, 14.466, 12.37], [-6.264, 14.47, 12.378], [-1.559, 11.748, 12.358], [-4.7, 11.753, 12.362], [0.0, 9.045, 12.366], [-3.134, 9.036, 12.366], [1.559, 6.326, 12.37], [-1.564, 6.324, 12.37], [3.13, 3.617, 12.376], [-0.003, 3.623, 12.369], [-6.267, 19.897, 12.379], [1.559, 0.904, 12.38], [-7.839, 15.374, 12.387], [-6.27, 18.077, 12.391], [-6.264, 12.658, 12.367], [-4.705, 15.372, 12.384], [-4.696, 9.937, 12.361], [-3.136, 12.658, 12.358], [-3.136, 7.234, 12.366], [-1.559, 9.945, 12.364], [-1.566, 4.523, 12.371], [-0.002, 7.224, 12.366], [-0.004, 1.806, 12.375], [1.559, 4.524, 12.373], [-9.404, 18.085, 12.388], [3.13, 1.813, 12.378], [-9.398, 16.274, 10.65], [-7.834, 18.986, 10.647], [-7.836, 13.566, 10.644], [-6.269, 16.279, 10.648], [-6.266, 10.853, 10.637], [-4.7, 13.565, 10.64], [-4.697, 8.135, 10.636], [-3.132, 10.849, 10.634], [-3.131, 5.424, 10.638], [-1.566, 8.136, 10.637], [-1.568, 2.711, 10.64], [-0.001, 5.424, 10.64], [-0.002, 0.0, 10.645], [1.566, 2.711, 10.642], [-4.698, 17.18, 8.891], [-7.831, 17.18, 8.891], [-3.132, 14.468, 8.891], [-6.265, 14.468, 8.891], [-1.566, 11.755, 8.891], [-4.698, 11.755, 8.891], [0.0, 9.042, 8.891], [-3.132, 9.042, 8.891], [1.566, 6.33, 8.891], [-1.566, 6.33, 8.891], [3.132, 3.617, 8.891], [0.0, 3.617, 8.891], [-6.265, 19.893, 8.891], [1.566, 0.904, 8.891], [-7.831, 15.372, 8.891], [-6.265, 18.085, 8.891], [-6.265, 12.659, 8.891], [-4.698, 15.372, 8.891], [-4.698, 9.947, 8.891], [-3.132, 12.659, 8.891], [-3.132, 7.234, 8.891], [-1.566, 9.947, 8.891], [-1.566, 4.521, 8.891], [0.0, 7.234, 8.891], [0.0, 1.808, 8.891], [1.566, 4.521, 8.891], [-9.397, 18.085, 8.891], [3.132, 1.808, 8.891], [-9.397, 16.276, 7.114], [-7.831, 18.989, 7.114], [-7.831, 13.563, 7.114], [-6.265, 16.276, 7.114], [-6.265, 10.851, 7.114], [-4.698, 13.563, 7.114], [-4.698, 8.138, 7.114], [-3.132, 10.851, 7.114], [-3.132, 5.425, 7.114], [-1.566, 8.138, 7.114], [-1.566, 2.713, 7.114], [0.0, 5.425, 7.114], [0.0, 0.0, 7.114], [1.566, 2.713, 7.114], [-4.698, 17.181, 5.5], [-7.83, 17.181, 5.5], [-3.132, 14.468, 5.5], [-6.264, 14.468, 5.5], [-1.566, 11.755, 5.5], [-4.698, 11.755, 5.5], [0.001, 9.043, 5.5], [-3.132, 9.043, 5.5], [1.567, 6.33, 5.5], [-1.566, 6.33, 5.5], [3.133, 3.617, 5.5], [0.001, 3.617, 5.5], [-6.264, 19.893, 5.5], [1.567, 0.905, 5.5], [-7.832, 15.371, 5.5], [-6.265, 18.084, 5.5], [-6.265, 12.659, 5.5], [-4.699, 15.371, 5.5], [-4.699, 9.946, 5.5], [-3.133, 12.659, 5.5], [-3.133, 7.233, 5.5], [-1.567, 9.946, 5.5], [-1.567, 4.521, 5.5], [-0.001, 7.233, 5.5], [-0.001, 1.808, 5.5], [1.566, 4.521, 5.5], [-9.398, 18.084, 5.5], [3.132, 1.808, 5.5], [-4.132, 13.058, 16.611], [-0.126, 10.565, 16.776], [-8.751, 25.836, 16.335], [-4.003, 23.325, 16.371], [-3.711, 18.174, 16.419], [-1.685, 16.887, 16.317], [-2.089, 11.886, 16.265], [-11.007, 27.058, 16.343], [-6.361, 24.776, 16.285], [-6.389, 19.83, 16.229], [-2.075, 14.555, 16.365], [-2.26, 9.412, 16.313], [-6.395, 27.284, 16.789], [-6.256, 22.343, 16.718], [-6.153, 17.466, 16.578], [-4.359, 15.661, 16.36], [0.134, 13.228, 16.343], [-8.734, 28.482, 16.336], [-8.731, 23.222, 16.378], [-4.006, 20.716, 16.41], [-2.212, 15.722, 18.62], [-1.931, 10.795, 18.603], [-7.878, 27.624, 18.721], [-7.586, 22.767, 18.736], [-7.307, 17.898, 18.712], [-4.568, 16.819, 18.672], [0.382, 14.527, 18.708], [0.815, 9.618, 18.744], [-9.882, 23.77, 18.736], [-4.918, 21.65, 18.701], [-4.485, 14.358, 18.696], [0.599, 12.098, 18.666], [-10.07, 26.201, 18.567], [-5.134, 24.077, 18.535], [-4.87, 19.212, 18.533], [-2.229, 18.194, 18.568], [-1.998, 13.246, 18.608], [-1.55, 8.376, 18.609], [-7.558, 25.212, 18.581], [-7.294, 20.353, 18.588], [-5.486, 15.487, 20.778], [-0.474, 13.317, 20.778], [-11.124, 27.423, 20.778], [-6.112, 25.253, 20.778], [-5.799, 20.37, 20.778], [-2.98, 14.402, 20.778], [2.032, 12.232, 20.778], [-8.618, 26.338, 20.778], [-8.305, 21.455, 20.778], [-3.293, 19.285, 20.778], [-3.136, 16.844, 20.778], [-2.823, 11.961, 20.778], [-8.774, 28.779, 20.778], [-8.461, 23.897, 20.778], [-3.45, 21.726, 20.778], [-0.63, 15.758, 20.778], [-0.317, 10.876, 20.778], [-10.967, 24.982, 20.778], [-5.955, 22.812, 20.778], [-5.642, 17.929, 20.778], [-3.711, 13.136, 22.924], [1.301, 10.966, 22.924], [-9.349, 25.072, 22.924], [-4.337, 22.902, 22.924], [-4.024, 18.019, 22.924], [-1.518, 16.934, 22.924], [-1.205, 12.051, 22.924], [-11.855, 26.157, 22.924], [-6.843, 23.987, 22.924], [-6.53, 19.104, 22.924], [-1.361, 14.492, 22.924], [-1.048, 9.61, 22.924], [-7.0, 26.428, 22.924], [-6.686, 21.546, 22.924], [-6.373, 16.663, 22.924], [-3.867, 15.578, 22.924], [1.145, 13.408, 22.924], [-9.505, 27.514, 22.924], [-9.192, 22.631, 22.924], [-4.18, 20.46, 22.924]]}, "work_of_adhesion_is_capped": "The calculated work to part is larger than the metal's own work of cohesion, so the work of adhesion is the latter. The work to part is the interface's, and a margin of under about 0.1 J/m² doesn't settle which would break first.", "notes_on_the_results": {"warnings": ["The first layer's atoms have moved sideways against one another by 0.8 Å in rms, so that layer has turned or rearranged under the rest of the film, and the results are for that structure. In PET-MAD this placing takes 4.00 J/m² to part, against a median of 3.95 for all 16."]}, "run_times": ["search of a film's placings with PET-MAD (206 atoms): 235 s on 16 vCPUs (AMD EPYC).", "r²SCAN+rVV10 relaxation of a slab, 5 runs (80 to 206 atoms): 109 to 808 s each on 16 vCPUs (AMD EPYC, Intel Xeon)."]}